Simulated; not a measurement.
{"formula": "MgVO3", "space_group": "Pnma", "property": "lattice thermal conductivity", "of": {"temperature_K": 600}, "method": {"name": "the phonons' Boltzmann equation with three-phonon, four-phonon and isotope scattering but none by spins, and wave-like tunnelling between branches, on forces from r²SCAN+U", "program": "The DFT code, phono3py 4.13 and FourPhonon 1.3, with our own scripts for the force constants", "known_error": "Our test against measurement left out runs that failed such a check."}, "notes": ["The crystal is taken as perfectly ordered, and any mixing of its elements on one kind of site, as in a solid solution, would usually lower the conductivity, and greatly if their masses differ widely.", "The forces are those of the antiferromagnetic state that was calculated, at 0 K. Heat that the spins carry is left out, and so is their scattering of phonons. That scattering would lower the lattice's part, above all where the spins are disordered. In our test at 300 K, MnF₂, MnO and MnTe, and NiO and Fe₂O₃ with a U, came out at 0.7 to 1.4 times their measured conductivities, but Cr₂O₃ at 3.4 times.", "An element's sites are numbered in the order in which the structure lists them.", "Wavevectors q are in the reciprocal axes of the conventional cell.", "The remaining notes are on the crystal's structure and ground state.", "r²SCAN+U can choose the wrong magnetic order, or give one to a crystal that really has none.", "A U can give moments to a compound with one d electron that really has none, as it does the metal SrVO₃, and VO₂, whose ions really pair."], "caution": "Some of these results are doubtful; see the notes after them.", "values": {"conductivity_W_per_m_K": null}, "structure": {"cell": {"a": 5.155, "b": 7.388, "c": 5.002}, "sites": [["Mg", "4c", 0.0567, 0.25, 0.4918], ["V", "4a", 0, 0, 0], ["O", "4c", 0.4417, 0.25, 0.6224], ["O", "8d", 0.1979, 0.5642, 0.6754]], "relaxed_in": "r²SCAN+U (U = 1 eV on V)", "starting_structure": "a calculated one from the Alexandria database"}, "ground_state": {"method": "r²SCAN+U", "program": "dft", "energy_above_hull_meV_per_atom": 79, "magnetic_order": "antiferromagnetic"}, "notes_on_the_results": {"notes": ["The conductivity isn't settled, since the fitted force constants miss the cubic forces by 29.3%, where the limit is 25%. That is a failure of the fit, which in a magnet or a metal can come of the electrons changing their state as the atoms move.", "Its phonons' widths are on average 8.2% of their frequencies, where we trust this perturbation theory only up to 8%. The solution itself came to 2.99 W/(m K), as a mean over directions. That and the figures below may be far off, and count as no values. In our tests, crystals that were too anharmonic mostly came out at 0.4 to 0.9 times their measured conductivities, but CuI at 4 times. The force constants were fitted to the forces in 68 randomly displaced supercells, with Born charges found by perturbation theory with PBEsol+U, on the crystal as relaxed in that, with a U of 2.4 eV on V.", "By direction, the solution came to 3.14 W/(m K) along a, 3.03 along b and 2.80 along c.", "The heat capacity is 4.02 MJ/(m³ K). In displacements as large as classical thermal motion's, the cubic forces are 22% of the harmonic ones. The strongest bonds set that figure, which says little of a loosely held atom. Over all the modes, most of which carry little heat, the phonons' widths are on average 8.2% of their frequencies. Four-phonon collisions make 19% of the scattering of those that carry the heat.", "Half of the heat is carried by phonons below 112 cm⁻¹, and nine tenths below 359, in a spectrum that reaches 764. Half is carried by free paths of over 2.6 nm, in modes that hold 1.0% of the heat capacity. Half is carried by phonons that are faster than 3.8 km/s, and half by those that live longer than 0.67 ps. These medians follow whichever modes still carry the heat, so more scattering can raise them.", "By frequency, in steps of 50 cm⁻¹ from zero, the shares of the heat are 15, 31, 16, 7, 7, 8, 5, 4 and 3%, with 4% above 450. By branch, counted from the lowest at each wavevector, the first 6 carry 17, 20, 7, 15, 2 and 2%, and the other 54 together 37%.", "These are the 8 modes with the largest shares of the heat on this mesh of 315 wavevectors, each with its number of equivalent wavevectors, its frequency, speed and lifetime, and their joint share: branch 2 at q = (0, 1/5, 0), ×2, 44 cm⁻¹, 4.7 km/s, 17 ps, 6.5%; branch 4 at q = (1/7, 0, 0), ×2, 92 cm⁻¹, 9.4 km/s, 2.9 ps, 4.5%; branch 4 at q = (0, 0, 1/9), ×2, 64 cm⁻¹, 8.3 km/s, 4.1 ps, 3.7%; branch 1 at q = (0, 0, 1/9), ×2, 36 cm⁻¹, 4.8 km/s, 11 ps, 3.1%; branch 3 at q = (0, 1/5, 0), ×2, 77 cm⁻¹, 8.3 km/s, 2.5 ps, 2.9%; branch 1 at q = (1/7, 1/5, 1/9), ×8, 70 cm⁻¹, 4.3 km/s, 2.7 ps, 2.5%; branch 4 at q = (1/7, 0, 1/9), ×4, 112 cm⁻¹, 8.6 km/s, 1.2 ps, 2.5%; branch 4 at q = (0, 1/5, 1/9), ×4, 96 cm⁻¹, 7.1 km/s, 1.3 ps, 1.8%. The modes nearest Γ also stand for the longer waves that the mesh misses, so their shares, and those of the lowest frequencies, depend on the mesh. The four-phonon rates are sampled at random, so the lifetime and share of a mode that is scattered mostly that way can be far off.", "It would be 15% higher without four-phonon scattering, the same with one isotope of each element, and 1% lower by relaxation times, which treat every collision as resisting the flow. Tunnelling between modes gives 46% of it, or 1.4 W/(m K), which is left out of the shares of the heat above. Our own correction for the longest sound waves, which phono3py's mesh samples poorly, gives 8% of the conductivity. In grains of 100 nm, whose walls scatter every phonon, it is 2.80 W/(m K), or 94% as much. That includes 1.4 W/(m K) of tunnelling, which was calculated again with the walls' scattering added to the modes' widths. Of the heat in those grains, tunnelling aside, half is carried below 119 cm⁻¹ and nine tenths below 374, and the lowest three branches carry 40%. With tunnelling, the conductivity within such a grain is 2.99 W/(m K) along a, 2.78 along b and 2.63 along c. Tunnelling isn't calculated again for the mean values without four-phonon scattering and with one isotope of each element, but is held at 1.4 W/(m K).", "By the fitted force constants, the lowest optical mode at Γ is 11 cm⁻¹, with 66% of its kinetic energy on O (64% on O2) and 26% on Mg; and the lowest mode of the waves that double the cell, at q = (1/2, 0, 1/2), is 68 cm⁻¹, moving the atoms mostly along b, with 39% of its kinetic energy on Mg, 34% on O (30% on O2) and 27% on V. Under 40 cm⁻¹ the fit can be off by tens of cm⁻¹, and can hide a weak instability. A mode can be low because its atoms are heavy, so these shares needn't show which atom is held most loosely.", "At 600 K its phonons are strongly damped. Heat then also shifts their frequencies, which is left out, and can change the value by a third or more.", "In its harmonic spectrum, by frozen waves, a mode at Γ or on the zone's boundary is too soft, beside the calculation's noise, to be sure of its frequency or that it's real.", "The remaining notes are on the crystal's structure and ground state.", "The crystal lies 79 meV per atom above another structure of this formula, one from the Materials Project in space group Cmcm."]}, "run_times": {"this_property": ["Drawing of randomly displaced supercells: 2 s on 4 vCPUs (Intel Xeon).", "r²SCAN+U single point, 74 runs (spin-polarised): from 20 s (60 atoms, 12 k-points) to 8.9 min (100 atoms, 12 k-points) on 16 vCPUs, summing to 2.0 h.", "PBEsol+U single point, 4 runs (20 atoms, spin-polarised): from 7 s (36 k-points, light settings) to 15 s (75 k-points) on 4 vCPUs (Intel Xeon), summing to 43 s.", "PBEsol+U single point, 2 runs (20 atoms, spin-polarised): 7 s (192 k-points) and 20 s (256 k-points) on 16 vCPUs.", "PBEsol+U search for the lowest filling of the orbitals, 2 runs (20 atoms, 18 k-points, spin-polarised, light settings): 7 to 66 s each on 4 vCPUs (Intel Xeon).", "PBEsol+U relaxation (20 atoms, 96 k-points, spin-polarised, 6 steps): 20 s on 16 vCPUs (Intel Xeon).", "PBEsol+U single point with band energies, 3 runs (20 atoms, 192 k-points, spin-polarised): from 10 s (bands at 19 k-points) to 26 s (bands at 177 k-points) on 16 vCPUs (Intel Xeon), summing to 56 s.", "PBEsol+U DFPT permittivity and Born charges with their ground state (20 atoms, 192 k-points, further k-points of its own for the field's response, spin-polarised): 1.7 min on 16 vCPUs (Intel Xeon).", "phono3py and FourPhonon, phonon Boltzmann transport with three-phonon scattering and randomly sampled four-phonon processes, after a fit of force constants to given forces (20 atoms, 315 three-phonon q-points): 4.8 min on 16 vCPUs (Intel Xeon).", "Together these used 35 vCPU-hours."]}}